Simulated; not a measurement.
{"formula": "Ti2FeNiSb2", "space_group": "I-42d", "property": "refractive index and optical absorption", "method": {"name": "r²SCAN by independent particles, moved to HSE06's gap, without excitons, local fields, phonons or spin–orbit coupling", "program": "dft", "known_error": "In our tests on 54 crystals with direct gaps over 1.2 eV, it missed the refractive index measured below the gap by 3% on average, while Abbe numbers were about a quarter too high, and absorption near the edge was often only half the measured."}, "notes": ["If p, d or f levels of Sb form a band edge, spin–orbit coupling mixes them, which can brighten a weak or forbidden transition, though not one that parity forbids.", "The onsets share the error of HSE06's gap. In our tests on eight compounds of Cr, Fe, Co or Ni without moments, HSE06's gap was always wider than the measured one, by 0.5 to 2.3 eV, about as much as it lay above plain r²SCAN's.", "Coordinates of k are in the reciprocal axes of the conventional cell."], "caution": "The crystal's structure or ground state is in some doubt; see the notes after the results.", "values": {"refractive_index_at_long_wavelengths": 4.37, "electronic_permittivity": 19.1, "refractive_index_at_589_nm": 5.95, "refractive_index_at_589_nm_by_polarisation": {"across c": 5.82, "along c": 6.2}, "birefringence_at_long_wavelengths": 0.045, "birefringence_at_589_nm": 0.374, "abbe_number": null, "onset_of_direct_absorption_at_1_per_μm_eV": 1.52, "onset_above_band_gap_eV": 0.47, "onset_of_direct_absorption_at_10_per_μm_eV": 1.78, "direct_absorption_at_589_nm_per_μm": 59, "efficiency_of_an_ideal_solar_cell_0.5_μm_thick_by_direct_absorption_percent": 20.4}, "structure": {"cell": {"a": 5.883, "c": 11.745}, "sites": [["Ti", "8d", 0.2393, 0.25, 0.125], ["Fe", "4a", 0, 0, 0], ["Ni", "4b", 0, 0, 0.5], ["Sb", "8d", 0.7497, 0.25, 0.125]], "relaxed_in": "r²SCAN", "starting_structure": "a calculated one from the Open Quantum Materials Database"}, "ground_state": {"method": "r²SCAN", "program": "dft", "energy_above_hull_meV_per_atom": 0, "magnetic_order": "none"}, "notes_on_the_results": {"notes": ["Every transition is moved up by 0.25 eV, which makes the least direct gap 1.36 eV, as in HSE06. The band gap in HSE06 is 1.05 eV, and without phonons nothing is absorbed between the two.", "The transition across r²SCAN's least direct gap, at a point near k = (0.11, 0, 0.39), is weak: its Kane energy 2|p|²/m is 0.03 eV, as a mean over polarisations (0.04 across c and 0.00 along c). The first transition at that point whose mean Kane energy is 1 eV or more lies 1.60 eV higher.", "The polarisations' onsets lie close together: their spread, from where one reaches 1 per μm to where all do, is 0.05 eV.", "Up to 8 eV, the mean ε₂, smoothed, has peaks of 33 at 2.2 eV and 21 at 3.4 eV.", "Light of 589 nm lies above the direct gap, so the index there is the real part of a complex one, which we haven't tested and which can change fast with the wavelength. The mean index doesn't rise from 656 nm to 486, where it is 6.81 and 4.13, so it has no Abbe number.", "Sunlight (AM1.5G) offers 45.7 mA/cm² above the band gap of 1.05 eV, of which a film 500 nm thick on a mirror, with no reflection at its front, absorbs 29.7 by direct transitions. With only the radiative loss of a perfect absorber with that gap, a film's efficiency would be 20.4%. With so indirect a gap a real film also absorbs with a phonon's help, as silicon does, and could be far more efficient.", "The remaining notes are on the crystal's structure and ground state.", "Without spin–orbit coupling, a narrow gap in r²SCAN of a compound of Sb, Te, Hg or Tl can be too wide as well as too narrow."]}, "run_times": {"this_property": ["HSE06 single point with band energies (12 atoms, 75 k-points, bands at 6 k-points): 67 s on 16 vCPUs (AMD EPYC).", "r²SCAN single point with independent-particle optics, 2 runs (12 atoms, 147 k-points): 31 s (1 k-point for the optics, 57 empty bands) and 8.5 min (82 empty bands) on 4 vCPUs (AMD EPYC).", "Together these used 54 vCPU-minutes."]}}